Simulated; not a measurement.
{"formula": "LiAlCr4S8", "space_group": "F-43m", "property": "altermagnetism and spin splitting", "method": {"name": "r²SCAN", "program": "dft", "known_error": "Its classing of a given order agreed with a second analysis for all 137 antiferromagnets in our tests, so it is as sure as the calculated order and structure."}, "notes": ["In the calculated order, spins are parallel out to 3.44 Å, and opposed in 2/3 of the Cr–Cr pairs at 3.64 Å. The real crystal's pattern can be another.", "The remaining notes are on the crystal's structure and ground state.", "r²SCAN can choose the wrong magnetic order, or give one to a crystal that really has none."], "caution": "The crystal's structure or ground state is in some doubt; see the notes after the results.", "structure": {"cell": {"a": 10.015}, "sites": [["Li", "4a", 0, 0, 0], ["Al", "4c", 0.25, 0.25, 0.25], ["Cr", "16e", 0.6285, 0.6285, 0.6285], ["S", "16e", 0.3818, 0.3818, 0.3818], ["S", "16e", 0.8638, 0.8638, 0.8638]], "relaxed_in": "r²SCAN", "starting_structure": "a calculated one, made by putting other elements into a structure from the Materials Project or the Crystallography Open Database and relaxing it with the learned potential PET-OMat"}, "values": {"is_altermagnet": false, "largest_spin_moment_within_a_sphere_μB": 2.74, "best_other_order_less_best_altermagnet_meV_per_magnetic_atom": -34}, "ground_state": {"method": "r²SCAN", "program": "dft", "energy_above_hull_meV_per_atom": 0, "magnetic_order": "antiferromagnetic"}, "notes_on_the_results": {"notes": ["It isn't an altermagnet, since a translation takes one spin's atoms to the other's, which makes the two spins' bands the same at every k-point. Of the orders that were searched, the best altermagnet lies 34 meV per Cr higher. That compares the best order of each sort on the structure and k-points of the search's rougher runs, and so leaves out what each gains by relaxing.", "The remaining notes are on the crystal's structure and ground state.", "Without a U, the gap in r²SCAN of a compound with moments on an open d shell can be several times too narrow."]}}